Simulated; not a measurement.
{"formula": "Ca2MgIr2In3", "space_group": "Cm", "property": "Bader charges", "method": {"name": "r²SCAN, with Bader's analysis of the density", "program": "our DFT code", "known_error": "In our tests on over 100 crystals, our DFT code's and VASP's mean charges of an element differed by 0.01 e in the median, and by about 0.3 e at most, in perchlorates, where our DFT code's match a calculation with all the electrons."}, "notes": ["Sites are numbered by element in the order of the structure's list, and are given only where an element's atoms differ by 0.05 e or more.", "A Bader charge is not an oxidation state: in a salt it's usually smaller, and in an alloy it also counts how the atoms share the space.", "Our own script averages the atoms' charges, and gives any maximum of the density on a bond between two like atoms of a non-metal or metalloid to those atoms.", "Electrons between the atoms, as in an electride, count as an atom's unless the density has a maximum there.", "The values leave out spin–orbit coupling."], "structure": {"cell": {"a": 10.466, "b": 4.254, "c": 8.011, "beta": 90.39}, "sites": [["Ca", "2a", 0, 0, 0], ["Ca", "2a", 0.1263, 0, 0.5029], ["Mg", "2a", 0.4046, 0, 0.3086], ["Ir", "2a", 0.284, 0, 0.9996], ["Ir", "2a", 0.8427, 0, 0.5043], ["In", "2a", 0.4179, 0, 0.697], ["In", "2a", 0.7116, 0, 0.8049], ["In", "2a", 0.7159, 0, 0.2023]], "relaxed_in": "r²SCAN", "starting_structure": "a calculated one from the Open Quantum Materials Database"}, "values": {"mean_charges_e": {"Ca": 1.38, "Mg": 1.42, "Ir": -2.02, "In": -0.05}, "charges_of_unlike_sites_e": {"Ir1": -1.89, "Ir2": -2.15, "In1": 0.05, "In2": 0.12, "In3": -0.31}, "mean_basin_volumes_Å3": {"Ca": 14.4, "Mg": 8.3, "Ir": 32.1, "In": 25.7}}, "ground_state": {"method": "r²SCAN", "program": "our DFT code", "energy_above_hull_meV_per_atom": 17, "magnetic_order": "none"}, "run_times": {"this_property": ["Our DFT code, r²SCAN single point with Bader charges (8 atoms, 480 k-points): 20 s on 16 vCPUs (AMD EPYC)."]}}